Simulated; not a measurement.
{"formula": "Sr2ZnWO6", "space_group": "P2_1/c", "property": "point defect", "of": {"defect": "W on Zn's site"}, "method": {"name": "HSE06 supercell at one k-point, with the atoms held where r²SCAN left them after a search in PBEsol, and corrected for its size", "program": "VASP 6.6.1, with our DFT code for the band gap and the permittivities, and pydefect 0.10.1 for the correction"}, "notes": ["Charges from +4 to −2 were calculated, in a supercell of 80 atoms whose images lie 11.2 Å apart. There, at one mean-value k-point, away from Γ, VASP relaxed 27 defect structures with PBEsol, and then, with r²SCAN, the best at each charge that the defect held. A relaxation stops, often at its first step in the second functional, once it is predicted to gain under 4 meV more in the first or 8 meV in the second, and that gain is counted. One that runs out of steps may have up to 50 meV left. The size correction (after Kumagai and Oba) uses a static permittivity of 25 to 32 by axis.", "Where W has a partly filled d or f shell, its levels are less sure, since its structures and spins come from semilocal functionals, and a hybrid too can misplace such a shell.", "Each charge's spin was chosen at a k-point that splits degenerate levels, and in PBEsol unless another came close there, so a higher one may be the true one. Only the nearest neighbours are listed, so longer bonds may be left out.", "The remaining notes are on the crystal's structure and ground state.", "In a wide-gap oxide of Ti, V, Nb, Ta, Mo or W, the gap in r²SCAN is typically 0 to 15% below the measured edge of absorption, by our tests.", "With spin–orbit coupling a gap in r²SCAN is usually too narrow, so it needn't be nearer the real one than the gap without."], "caution": "Some of these results are doubtful; see the notes after them.", "values": {"host_band_gap_eV": 4.58, "stable_charges": [4, 3, 2, 1, 0, -1, -2], "transition_levels": [{"charges": "+4/+3", "above_valence_band_eV": 3.35, "below_conduction_band_eV": 1.23}, {"charges": "+3/+2", "above_valence_band_eV": 3.48, "below_conduction_band_eV": 1.1}, {"charges": "+2/+1", "above_valence_band_eV": 3.5, "below_conduction_band_eV": 1.08}, {"charges": "+1/0", "above_valence_band_eV": 4.07, "below_conduction_band_eV": 0.52}, {"charges": "0/-1", "above_valence_band_eV": 4.12, "below_conduction_band_eV": 0.47}, {"charges": "-1/-2", "above_valence_band_eV": 4.19, "below_conduction_band_eV": 0.39}]}, "structure": {"cell": {"a": 5.627, "b": 5.607, "c": 9.713, "beta": 125.35}, "sites": [["Sr", "4e", 0.2524, 0.017, 0.7495], ["Zn", "2a", 0, 0, 0], ["W", "2d", 0.5, 0, 0.5], ["O", "4e", 0.2077, 0.0063, 0.2609], ["O", "4e", 0.2666, 0.7173, 0.0273], ["O", "4e", 0.3125, 0.2373, 0.0279]], "relaxed_in": "r²SCAN", "starting_structure": "a measured one from the Crystallography Open Database"}, "ground_state": {"method": "r²SCAN", "program": "our DFT code", "energy_above_hull_meV_per_atom": 0, "magnetic_order": "none"}, "notes_on_the_results": {"notes": ["The perfect crystal gains by a distortion that a defect or a carrier set off in another calculation, so it is probably unstable at 0 K, and these numbers are for the undistorted form.", "VASP then ran HSE06 on seven of the defect's structures and on the perfect cell, with the atoms held. Those are the states that were stable in r²SCAN or might become so, with any other spin that lay lowest in PBEsol but that neither of the two could hold, and the hybrid hasn't tested any other charge. The valence-band top is the perfect cell's highest level, moved by r²SCAN's step from its k-point to the true top, and the gap of 4.6 eV is HSE06's by our DFT code. These values leave out spin–orbit coupling, which narrows the ground state's gap by 0.10 eV.", "As the Fermi level rises through the gap, the defect's charge goes from +4 to +3, then +2, then +1, then 0, then −1, then −2. (+4/+3) lies 3.35 eV above the valence-band top and 1.23 eV below the conduction-band bottom. (+3/+2) lies 3.48 eV above the valence-band top and 1.10 eV below the conduction-band bottom. (+2/+1) lies 3.50 eV above the valence-band top and 1.08 eV below the conduction-band bottom. (+1/0) lies 4.07 eV above the valence-band top and 0.52 eV below the conduction-band bottom. (0/−1) lies 4.12 eV above the valence-band top and 0.47 eV below the conduction-band bottom. (−1/−2) lies 4.19 eV above the valence-band top and 0.39 eV below the conduction-band bottom.", "Counting from the valence-band top, the study from r²SCAN's energies, in the same gap, has (+4/+1) at 3.51 eV; (+1/0) at 3.96 eV; (0/−1) at 4.02 eV; (−1/−2) at 4.08 eV.", "At a charge of +4, it has 6 O at 1.93 Å, where Zn had 6 O at 2.09 Å. At a charge of +3, with one unpaired electron and 72% of the atoms' spin on one W, it has 6 O at 1.91 to 2.00 Å, where Zn had 6 O at 2.09 Å. At a charge of +2, with two unpaired electrons and 70% of the atoms' spin on one W, it has 6 O at 1.98 to 2.02 Å, where Zn had 6 O at 2.09 Å. At a charge of +1, with three unpaired electrons and 62% of the atoms' spin on one W, it has 6 O at 2.02 Å, where Zn had 6 O at 2.09 Å. At a charge of 0, with two unpaired electrons and 71% of the atoms' spin on one W, it has 6 O at 2.02 Å, where Zn had 6 O at 2.09 Å.", "The charges +3, +2, 0 and −1 are stable by 0.06 eV at most, which is within this method's error, so they may not all be stable. In the study in r²SCAN, the last electron at a charge of −1 and −2 is bound hardly more deeply, if at all, than one that traps itself in the perfect crystal, which gains 0.57 eV with its self-interaction avoided. So it may belong or pass to the host, and those charges may not be stable. In such a compound of W, HSE06's gap may be too wide as well as too narrow, and the levels' depths err with it."], "on_the_method": {"known_error": "This sort of defect wasn't checked systematically, but donors' levels deeper than 0.1 eV were 0.3 eV from measured ones on average, and anion vacancies' 0.5 eV."}}, "run_times": {"this_property": ["Our DFT code, r²SCAN single point (20 atoms, 36 k-points): 8 s on 4 vCPUs (AMD EPYC 9R45).", "Our DFT code, HSE06 single point with band energies (20 atoms, 24 k-points, bands at 6 k-points): 1.9 min on 16 vCPUs (AMD EPYC).", "Our DFT code, r²SCAN single point with band energies (20 atoms, 80 k-points, bands at 4 k-points): 14 s on 4 vCPUs (AMD EPYC).", "Our DFT code, r²SCAN DFPT Γ-point phonons, permittivity and Born charges with their ground state (20 atoms, 36 k-points, further k-points of its own for the field's response): 29 s on 16 vCPUs (AMD EPYC).", "pydefect, finite-size charge corrections, 33 runs: 2 to 3 s each on 4 vCPUs, summing to 69 s.", "Its runs, timed or not, include those on the perfect crystal, and the semilocal search for the defect's structures."]}}